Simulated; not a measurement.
{"formula": "Ni2Pd3Au", "space_group": "P4/mmm", "property": "optical response and colour of a metal", "method": {"name": "r²SCAN", "program": "dft", "known_error": "In our tests on 21 metals, its reflectance near 633 nm missed the measured one by 4 percentage points in the median, but by 19 to 28 in copper, TiN and AuAl₂, and in an earlier test by 38 in VN."}, "notes": ["The spectrum is that of independent particles, without local fields or spin–orbit coupling. The free electrons' damping isn't calculated, but taken as 0.1 eV. The transitions between bands are smeared by 0.1 eV, and their lifetimes, which would smooth peaks and dips, are left out.", "A reflectance is a flat surface's at normal incidence, and the colour is that of its mirror reflection in daylight. They and ε are means over polarisations. The film is free-standing and has that mean ε, and the sunlight is AM1.5G. The sphere is far smaller than the wavelength, and a value for a range is a mean over photon energy.", "These are the figures of the magnetic order that is given, and can change much with that order. The plasma energy and colour can be far off if the moments are false.", "The lowest plasmon is taken as the first energy at which ε₁ rises through zero with an ε₂ under 2, or under 5 if that zero is sharp.", "The remaining notes are on the crystal's structure and ground state.", "r²SCAN can give a metal moments that are too large, or that the real one lacks, and can choose the wrong order."], "caution": "The crystal's structure or ground state is in some doubt; see the notes after the results.", "values": {"unscreened_plasma_energy_of_free_electrons_eV": 5.99, "least_unscreened_plasma_energy_over_polarisations_eV": 5.42, "polarisation_of_plasmon_and_onset": "across c", "lowest_plasmon_eV": null, "interband_onset_eV": null, "reflectance_percent": {"450 nm": 60, "550 nm": 65, "633 nm": 67, "650 nm": 68}, "permittivity_at_633_nm": {"ε1": -12, "ε2": 19}, "interband_ε2": {"0.5 eV": 85, "0.75 eV": 42, "1 eV": 35, "1.25 eV": 27, "1.5 eV": 25, "2 eV": 18, "3 eV": 11, "5 eV": 4.7}, "plasmonic_quality_−ε1/ε2_at_633_nm": 0.61, "colour_CIELAB": {"L*": 85, "a*": -1, "b*": 5, "C*": 5}, "sunlight_absorbed_by_an_opaque_piece_percent": 29, "daylight_through_a_10_nm_film_percent": 24, "width_of_hyperbolic_range_eV": 0.0, "absorption_of_a_small_sphere_in_water_um2_per_um3": {"400 to 700 nm": 17, "700 to 1350 nm": 3.8}, "mean_interband_ε2_from_800_to_2500_nm": 38}, "structure": {"cell": {"a": 2.773, "c": 10.941}, "sites": [["Ni", "2g", 0, 0, 0.1562], ["Pd", "1c", 0.5, 0.5, 0], ["Pd", "2h", 0.5, 0.5, 0.3079], ["Au", "1b", 0, 0, 0.5]], "relaxed_in": "r²SCAN", "starting_structure": "a calculated one from the Alexandria database"}, "ground_state": {"method": "r²SCAN", "program": "dft", "energy_above_hull_meV_per_atom": 39, "magnetic_order": "ferromagnetic", "kind_of_order_is_decided_in_this_method": false}, "notes_on_the_results": {"notes": ["The free electrons' plasma energy is 5.99 eV (6.3 across c and 5.4 along c). The plasmon is given for light polarised across c, where the crystal conducts best. That polarisation's ε₁ first rises through zero at 7.96 eV, but with an ε₂ of 2.5 that is too damped to count as a plasmon. With such a loss a zero counts only if its width is under a fifth of its energy, and this one's width is 5.23 eV. That polarisation has no plasmon up to 24 eV.", "For light polarised across c, the ε₂ of the transitions between bands is already over 1 at 0.3 eV, the lowest energy that is looked at, so no onset is given.", "At 633 nm, depending on the polarisation, it reflects 68% across c and 64% along c, a contrast of 4 points.", "The absorption of a small sphere of it in water has no strong, clear peak between 0.5 and 5 eV, but rises to 98 μm² per μm³ by 5 eV. The sphere's plasmon needs ε₁ near −3.5 and a small ε₂.", "From 7.39 eV to 7.95 eV, ε₁ is negative for one polarisation and positive for another. But to count as hyperbolic it has to be larger in size than ε₂ in both, and no such range is 0.05 eV wide. Within that stretch it comes nearest at 7.77 eV, where ε is −0.20 + 2.5i across c and 0.21 + 2.7i along c.", "The remaining notes are on the crystal's structure and ground state.", "The magnetic order is undecided, since the lowest states are too close to rank with confidence."]}, "run_times": {"this_property": ["r²SCAN single point with independent-particle optics (6 atoms, 2,048 k-points, 1,024-point k-mesh for the optics, 110 bands, k·p interpolation between the k-points, spin-polarised): 59 s on 16 vCPUs (AMD EPYC)."]}}